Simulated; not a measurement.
{"property": "adsorption energy beyond DFT", "adsorbate": "CH4", "adsorbate_name": "methane", "adsorbate_formula": "CH4", "surface": "bare monoclinic HfO₂(-111)", "series": ["Adsorption of the hydrides of C, N, O and F on bare monoclinic HfO₂(-111), changing the element", "Adsorption of the fluoromethanes on bare monoclinic HfO₂(-111), changing the number of F", "Adsorption of CHx on bare monoclinic HfO₂(-111), changing the number of H", "Adsorption of compounds of C on bare monoclinic HfO₂(-111), changing the ligands", "Adsorption of the compounds MH4 on bare monoclinic HfO₂(-111), changing the central atom M", "Adsorption of CH4 on bare oxides, changing the oxide", "Adsorption of CH4 on bare HfO₂, changing its form and face", "Adsorption of CH4 on monoclinic HfO₂(-111), changing how the surface is ended"], "definition": "The energy of the slab with one adsorbate, less those of the relaxed clean slab and the free adsorbate, so that a negative one means binding. It has no zero-point, thermal or spin–orbit term.", "slab": "The slab was cut from the bulk crystal, with 3 trilayers, of which the lowest is held. Its back is bare and relaxed. Its cell has 72 O and 36 Hf, and one adsorbate on one side, which is 0.76 per nm².", "structures": "A value beyond DFT is from single points on r²SCAN+rVV10's lattice and structures, and not at its own minimum. The structure with the adsorbate is the lowest found in which it stays whole, from poses that learned potentials proposed. Its H is near enough to the surface's Hf for a long or partial bond.", "methods": {"RPA": "Exact exchange and the RPA's correlation on PBEsol's orbitals, with PAW, cutoffs of 570 eV for the orbitals and 200 eV for the response, and the DFT code's own corrections for that cutoff and for the mesh. It takes the whole slab, without spin, in a cell 22 Å high, with the Γ point, and the free adsorbate in a box. rSE adds renormalised single excitations.", "the functionals": "Plane-wave PAW DFT, with a dipole correction and Gaussian smearing of 0.01 eV, extrapolated to none. r²SCAN+rVV10 relaxed the slabs at a cutoff of 570 eV with the Γ point. rev-vdW-DF2, RPBE-D3, HSE06-D3 and ωB97M-V are self-consistent single points on those structures, at 510 eV (570 for ωB97M-V). D3 is the dftd3 library's, with zero damping for RPBE and Becke–Johnson damping for HSE06. The free adsorbate is in a box, at Γ. The DFT code's cutoffs are the middle of a smooth edge, and its single points have its search for lower electronic states. The slab's runs have no spin, and that with the adsorbate was tested for a magnetic state."}, "known_errors": {"beyond DFT": "This sort of face and adsorbate is unchecked against measurements. Against 13 measured energies of small molecules on bare TiO₂, RPA+rSE erred by 0.23 eV (29%) on average, nearly all by binding too strongly, which missed our marks; RPA erred by 0.06 eV (8%) on average, which met our marks; r²SCAN+rVV10 erred by 0.14 eV (18%) in the same cases. rSE can overshoot in bonds to a metal with an empty d shell. In 76 adsorptions on covalent faces, mostly weak ones (with a median of 0.4 eV), correcting a cluster to CCSD(T) moved RPA+rSE by 0.03 eV (6%) on average, and the RPA alone lay 0.09 eV (17%) from the result. In tests of convergence alone, a finer mesh or a higher response cutoff moved the RPA by 0.01 eV (1%) on average.", "the functionals": "Against 25 measured energies of small molecules on bare MgO, TiO₂ and ZnO, r²SCAN+rVV10 passed our check. It missed them by 0.12 eV on average (20% of their mean), always binding too strongly, and changes between like cases by 0.08 eV (23%). The other methods' errors in the energies were 9% in rev-vdW-DF2, 17% in RPBE-D3, 24% in HSE06-D3 and 19% in ωB97M-V. In 76 adsorptions of molecules on silicon and, less often, its oxide and nitride, mostly weak ones, the mean differences from our values corrected to CCSD(T) were 8% (0.05 eV) for r²SCAN+rVV10, 10% for rev-vdW-DF2, 12% for ωB97M-V, 15% for RPBE-D3 and 17% for HSE06-D3. In 70 random cases, two searches that were at least as thorough as this one differed by over 0.05 eV in five (by up to 1.2 eV, or about 50%), and in a sixth only one of them found a minimum with the molecule whole. So a lower structure is missed in a few per cent or more. In 25 cases, 1.3 to 2 times the area moved the energy by 0.02 eV on average (1%), and 0.19 at most. In 27 cases on nine crystalline faces, a slab half as thick again moved it by 0.01 eV on average (1%) and 0.08 at most, but on rutile TiO₂(110) the thickness moved it by up to 0.3 eV (12%)."}, "adsorption_energy_eV": {"RPA+rSE": -0.29, "RPA": -0.2, "r²SCAN+rVV10": -0.31, "rev-vdW-DF2": -0.22, "RPBE-D3": -0.22, "HSE06-D3": -0.31, "ωB97M-V": -0.31}, "agreement": "All the methods agree on the sign.", "parts_of_RPA+rSE_eV": {"without_correlation": 0.25, "RPA_correlation": -0.45, "single_excitations": -0.09}, "structure": {"about": "In Å, from the slab's nearest atom, with z along the outward normal.", "cell_ang": [[11.87, 0.0, 0.0], [-4.945, 11.033, 0.0], [0.0, 0.0, 26.0]], "adsorbate": ["C 1.89 1.75 2.30", "H 1.02 1.23 1.89", "H 2.65 1.02 2.55", "H 1.55 2.26 3.20", "H 2.30 2.51 1.63"], "nearest_atoms_of_the_slab": ["O 0.00 0.00 0.00", "O 3.22 2.13 -0.74", "Hf 1.20 1.56 -0.68", "O 3.32 4.59 0.45", "O 0.60 3.64 -0.10", "O 2.44 -0.19 -0.47", "Hf 4.42 3.80 -0.98", "Hf 1.81 5.49 -0.46", "Hf 1.15 -1.87 -0.45", "O -0.83 2.02 -1.47"]}, "run_times": ["the RPA on PBEsol's orbitals, in the DFT code, 2 runs (108 to 113 atoms): 67 to 72 s each on one H200.", "the RPA on PBEsol's orbitals, for the free adsorbate, in the DFT code (5 atoms): 16 s on one H200."]}